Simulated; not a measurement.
{"film": "amorphous In–Ga–Zn oxide (In:Ga:Zn = 4:2:3)", "defect": "an oxygen vacancy", "method": "Plane-wave PAW DFT in VASP 6.6.1, with the potentials In_d, Ga_d_GW, Zn, O and H, at 450 eV, in a periodic amorphous cell of about 72 metal atoms, made self-consistent at the one k-point (¼, ¼, ¼). Each run begins with a rough one in PBEsol, which in a charged cell gives a BRMIX warning, as it starts from neutral atoms. Every run is a single point at a structure that r²SCAN relaxed in our DFT code, in a cell that a learned potential had quenched. A defect's structure is a minimum from a search about one site. It needn't be the lowest there, nor its charge the stable one. The cell has one defect for about 100 O, and a uniform background cancels any charge. Its O are matched to the perfect film's by the least movement, which also names any vacant site, and a distance from the defect is from the nearest of that site and its H. r²SCAN and LAK are meta-GGAs, and HSE06 is a screened hybrid. A hyperfine coupling, as ESR or ENDOR sees it, is between the cell's one unpaired electron and a nucleus, with the atoms at rest, scalar relativity and no spin–orbit coupling. It has an isotropic (Fermi contact) part and a dipolar one, and its principal values include both. The core's polarisation is included for O, and left out for the metals. The nuclear g-factors are 5.586 for ¹H, −0.758 for ¹⁷O, 1.231 for ¹¹⁵In, 1.344 for ⁶⁹Ga and 0.350 for ⁶⁷Zn, from PySCF's table. An atom's spin is that within its own sphere, so the atoms' spins add up to less than one, and H's small sphere holds only about 37% of a neutral H atom's. The spread is the share of the atoms over which the spin lies, by the participation ratio of their spins' sizes. The pattern's standard deviation is that in field of all the ESR lines together, resolved splittings included, from the couplings of all the cell's In, Ga and H, taken as those isotopes, over all directions, at a g of 2 and in a much greater field. It isn't one line's width, and where one nucleus gives most of it, ESR may see separate lines. In, Ga and Zn count as bonded to O within 2.65, 2.35 and 2.5 Å, and to H within 2.45, 2.2 and 2.25, and H to O within 1.3. Sites with no such form, which can be most of them, give no value. Two sites that lead to one form count once, and a quantity is over those that have it in all its methods.", "film's_making": "The film is modelled by 6 cubic, periodic and stoichiometric cells of 168 atoms, with no surface and no hydrogen of their own. A learned potential cooled each from a melt, at 10 K/ps from 1,900 to 700 K, at no pressure. 2 more of this film's cells were dropped for beginning to crystallise. r²SCAN relaxed the cells to zero pressure, though a cube keeps a shear stress of about 1 GPa, and aged them: it put a vacancy (neutral, and +2) or a proton at each O, or a hydride beside each metal atom, relaxed, undid that and relaxed again, and kept any form that was over 0.04 eV lower with no O–O or metal–metal bond. A wider search can still find lower ones. A sputtered or ALD film isn't made so, and its structure may differ.", "known_errors": "Such a form is almost never the stable one, and many sites have none. Of about 2,100, 99% lay over the mean of the two neighbouring charges in HSE06, and a neutral H atom by 1.7 to 3.2 eV. In eight small radicals in r²SCAN, each element's largest principal values were on average within 3% of those of PySCF with all electrons. In another, whose spin lies in a p orbital of O, r²SCAN's isotropic part there was 50% too large, and HSE06's 4%. At a Zn with spin in its d shell, the core's term that is left out can exceed the isotropic coupling. In six defects' cells in r²SCAN, four k-points moved the largest isotropic coupling by at most 3%, though in three the gap closed, so a larger cell, which wasn't tried, might not hold the electron so. LAK's and HSE06's values are at r²SCAN's structure, and would differ at their own. No second code has repeated a film.", "lab_check": "Against the largest principal values at ten nuclei, of interstitial Zn in ZnSe, H in CaF₂, muonium in MgO and the radicals ZnH, GaO and InO, HSE06's median miss was 5%, with eight within 30%, which passes our bars of 15% and three quarters. r²SCAN's was 5%, and LAK's 6%. But the only Ga and In among them, in GaO and InO, were 46 and 68% too small in HSE06, 30 and 44% in r²SCAN, and 10 and 12% in LAK. We found no measured coupling of a vacancy, or in a film.", "summary_of": "Hyperfine couplings", "density_g/cm³": 6.04, "cells": 6, "the standard deviation of the whole ESR pattern at charge +1, in mT": {"values": 18, "how_many_of_those_are_of_a_form_that": {"is shallow in r²SCAN, and may ionise in a larger cell": 10, "lies over another that a wider search found at its site": 2}, "mean": {"r²SCAN": 206.1, "LAK": 207.7, "HSE06": 223.6}, "standard_deviation": {"r²SCAN": 136.3, "LAK": 140.7, "HSE06": 151.5}, "least": {"r²SCAN": 51.8, "LAK": 52.7, "HSE06": 52.5}, "most": {"r²SCAN": 567.7, "LAK": 578.9, "HSE06": 618.8}}, "¹¹⁵In's isotropic coupling at the metal with the most spin at charge +1, in MHz": {"values": 10, "how_many_of_those_are_of_a_form_that": {"is shallow in r²SCAN, and may ionise in a larger cell": 7, "lies over another that a wider search found at its site": 1}, "mean": {"r²SCAN": 2790, "LAK": 2839, "HSE06": 3065}, "standard_deviation": {"r²SCAN": 1170, "LAK": 1237, "HSE06": 1286}, "least": {"r²SCAN": 1246, "LAK": 1167, "HSE06": 1404}, "most": {"r²SCAN": 5529, "LAK": 5639, "HSE06": 6028}}, "⁶⁹Ga's isotropic coupling at the metal with the most spin at charge +1, in MHz": {"values": 8, "how_many_of_those_are_of_a_form_that": {"is shallow in r²SCAN, and may ionise in a larger cell": 3, "lies over another that a wider search found at its site": 1}, "mean": {"r²SCAN": 1729, "LAK": 1807, "HSE06": 1781}, "standard_deviation": {"r²SCAN": 744, "LAK": 799, "HSE06": 786}, "least": {"r²SCAN": 577, "LAK": 567, "HSE06": 564}, "most": {"r²SCAN": 2804, "LAK": 2942, "HSE06": 2910}}}